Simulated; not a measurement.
{"formula": "C12H12Br2CdN2O2", "space_group": "P-1", "property": "point defect", "of": {"defect": "H vacancy", "site": ["H", "2i", 0.3896, 0.6125, 0.1505]}, "method": {"name": "r²SCAN+rVV10 supercell at one k-point, searched from several starting structures in PBEsol, corrected for its size, and set against HSE06's band edges", "program": "VASP 6.6.1, with our DFT code for the band edges and the permittivity, and pydefect 0.10.1 for the correction"}, "notes": ["The remaining notes are on the crystal's structure and ground state.", "The gap in r²SCAN+rVV10 is typically 20 to 30% too narrow, by our tests."], "caution": "Some of these results are doubtful; see the notes after them.", "structure": {"cell": {"a": 4.011, "b": 7.966, "c": 9.972, "alpha": 83.56, "beta": 83.28, "gamma": 84.32}, "sites": [["N", "2i", 0.0224, 0.2136, 0.7972], ["H", "2i", 0.0359, 0.6003, 0.0653], ["H", "2i", 0.0717, 0.909, 0.6873], ["H", "2i", 0.1689, 0.4154, 0.332], ["H", "2i", 0.1951, 0.5907, 0.7535], ["H", "2i", 0.3896, 0.6125, 0.1505], ["H", "2i", 0.3374, 0.7063, 0.5263], ["Cd", "1a", 0, 0, 0], ["C", "2i", 0.0242, 0.508, 0.7216], ["C", "2i", 0.1151, 0.6182, 0.1634], ["C", "2i", 0.1921, 0.2382, 0.6802], ["C", "2i", 0.264, 0.9472, 0.6072], ["C", "2i", 0.3555, 0.1132, 0.5914], ["C", "2i", 0.409, 0.8349, 0.5164], ["O", "2i", 0.2161, 0.4004, 0.6263], ["Br", "2i", 0.4208, 0.188, 0.1024]], "relaxed_in": "r²SCAN+rVV10", "starting_structure": "a measured one from the Crystallography Open Database"}, "values": {"host_band_gap_eV": 3.48, "stable_charges": [1, 0], "transition_levels": [{"charges": "+1/0", "above_valence_band_eV": 1.42, "below_conduction_band_eV": 2.05}], "formation_energy_with_fermi_level_at_valence_band_top_eV": {"+1": -0.43, "0": 0.99, "-1": 4.86}, "formation_energy_with_fermi_level_in_mid_gap_eV": 0.99, "growth_for_these_energies": {"chemical_potentials_from_elements_at_0_K_eV": {"H": -0.32}, "in_equilibrium_with": ["the phases into which the crystal would decompose, in its place", "elemental C", "solid CH₄ from the Materials Project", "solid H₂O from the Materials Project", "solid Cd(NH₃)₂Br₂ (structure by analogy)", "solid NH₄Br from the Materials Project", "solid Cd(OH)Br from our own calculations"]}, "unpaired_electrons": {"+1": 0, "0": 1}, "capture_of_a_carrier": {"charge_before": 1, "captures": "electron", "zero_phonon_line_eV": 2.05, "relaxation_energy_eV": 0.34, "mean_phonon_energy_meV": 101, "huang_rhys_factor": null, "classical_barrier_to_nonradiative_capture_eV": 2.2, "emission_peak_if_radiative_eV": 1.72, "emission_width_at_300_K_eV": 0.44}}, "ground_state": {"method": "r²SCAN+rVV10", "program": "our DFT code", "energy_above_hull_meV_per_atom": 217, "magnetic_order": "none"}, "notes_on_the_results": {"notes": ["Charges from +3 to −1 were calculated, in a supercell of 124 atoms whose images lie 10.7 Å apart. There, at one mean-value k-point, away from Γ, VASP relaxed ten defect structures with PBEsol, and then, with r²SCAN+rVV10, the best at each charge that the defect held. A relaxation stops, often at its first step in the second functional, once it is predicted to gain under 4 meV more in the first or 8 meV in the second, and that gain is counted. One that runs out of steps may have up to 50 meV left. The size correction (after Kumagai and Oba) uses a static permittivity of 4.1 to 5.9 by axis. Of three sites it is on the one that is lowest at a charge of +1, by 0.51 and 0.64 eV in PBEsol. Its other charges were started only there, and on another site its levels may differ. Of the six sites that H has, only three were calculated.", "Aligned by the mean electrostatic potential, HSE06's valence-band top lies 0.39 eV below r²SCAN+rVV10's, and its conduction-band bottom 0.34 eV above r²SCAN+rVV10's, whose gap is 2.74 eV with the supercell's settings. Unless it is said below, a deep level stays put while those edges move, so its depth changes by that edge's shift.", "No negative state was found to be stable in the gap (though the crossing (0/−1) lies only 0.39 eV inside the conduction band).", "At a charge of +1, its nearest C (at first 1.09 Å away) moves about 0.25 Å outwards. At a charge of 0, with one unpaired electron and 50% of the atoms' spin on two C and one N, its nearest C (at first 1.09 Å away) moves about 0.1 Å outwards.", "By these energies the crystal can't form from Br₂, H₂, N₂ and O₂ at 1000 K and 1 bar (−1.08 eV for Br, −0.71 eV for H, −1.03 eV for N and −1.10 eV for O), so, of the growths that its competing phases allow, the one that needs the least of those gases is taken, whether or not it is the best. These energies put the crystal 217 meV per atom above its competing phases of other formulas, so it is taken as level with them, which narrows the chemical potentials' range or fixes them.", "At a charge of +1 the defect can capture an electron from the conduction-band bottom, which frees 2.05 eV. The atoms then move, by 3.4 amu^½ Å in mass-weighted distance, and give 0.34 eV to phonons, so the emission peaks at 1.72 eV. Of that relaxation, 0.14 eV is the correction for the cell's size, mostly for the ions' polarisation beyond it. The motion and its forces are only those within the cell. By the forces that set off that motion, the phonons' mean energy is 101 meV, and so the Huang–Rhys factor is 3.3. That makes the band 0.43 eV wide at half its height in the cold, and 0.44 eV at 300 K. The two states' parabolas cross 2.2 eV up, which is the classical barrier to capture without light. Any error in HSE06's gap passes into these energies. Stiff modes rule the phonons' mean energy, and far softer ones the atoms' motion, so that Huang–Rhys factor can't be trusted. The electron is taken from its band's edge, though by this method it first traps itself in this crystal, by perhaps 0.19 eV, which would lower the zero-phonon line by as much. In our tests in GaN, this method's emission peaks were 0.15 to 0.9 eV too low.", "With the Fermi level less than 0.43 eV above the valence-band top its energy is below zero, so it would form until it had pushed the Fermi level back. No growth is in equilibrium with so unstable a crystal. Its own atoms' chemical potentials are on average 0.22 eV higher than those that are used, and one element's may be many times that, which would shift the formation energies, but not the levels.", "At a charge of −1, where it isn't stable, the last carriers may be the band's own, which only so small a cell holds near the defect. HSE06 often makes so wide a gap too narrow, by a few tenths of an eV or, in the widest, by over 2 eV, so levels may lie further from one edge or both than is given, and one just inside the true gap may be missed. The edges' error also passes into the formation energies of charged states, and of those with a shallow or localised carrier."], "on_the_method": {"known_error": "This sort of defect wasn't checked systematically, but donors' levels deeper than 0.1 eV were 0.4 eV from measured ones on average, and anion vacancies' 0.6 eV; formation energies were 0.5 eV off for Schottky and Frenkel pairs, nearly all in halides, and a like calculation of neutral oxygen vacancies was 0.8 eV off."}}, "run_times": {"this_property": ["Our DFT code, r²SCAN single point, 2 runs (31 atoms): 7 s (36 k-points) and 19 s (144 k-points) on 16 vCPUs (AMD EPYC).", "Our DFT code, r²SCAN single point with band energies, 3 runs (31 atoms, 36 k-points): from 6 s (bands at 15 k-points) to 15 s (bands at 114 k-points) on 16 vCPUs (AMD EPYC), summing to 30 s.", "Our DFT code, HSE06 single point with band energies (31 atoms, 36 k-points, bands at 2 k-points): 3.4 min on 16 vCPUs (AMD EPYC).", "Our DFT code, r²SCAN single point with band energies (31 atoms, 64 k-points, bands at 4 k-points): 8 s on 16 vCPUs (AMD EPYC).", "Our DFT code, r²SCAN DFPT Γ-point phonons, permittivity and Born charges with their ground state (31 atoms, 56 k-points, further k-points of its own for the field's response): 85 s on 16 vCPUs (AMD EPYC).", "pydefect, finite-size charge corrections, 10 runs: 2 to 3 s each on 4 vCPUs, summing to 27 s.", "Its runs, timed or not, include those on the perfect crystal, and any on an element, but not those behind its hull of competing phases."]}}